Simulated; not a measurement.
{"material": "amorphous SiO₂/largely crystalline HfO₂ with an oxide layer of 50% Sc and 50% Zr", "family": "dipole layers between amorphous silica and largely crystalline hafnia", "design": {"dopant": "Sc", "codopant": "Zr", "share": 50}, "added_cations_1e14_per_cm2": {"Sc": 3.63, "Zr": 3.63}, "method": "Learned potentials made this structure. NEP89 quenched the two films, and PET-MAD relaxed them, and then, with every mass set to 25 u, melted the middle of the stack at 5000 K, held it at 3200 K for 4.5 ps, cooled it to 1400 K in 9 ps and then to 100 K, and relaxed it. r²SCAN at 500 eV (PAW, Γ point, dipole correction) then relaxed it for up to 12 steps, towards 0.12 eV/Å. Atoms tagged 0 stayed where the potentials put them, and those tagged 2 moved as one body. The undoped stacks' and crystalline oxides' values were calculated beforehand in the DFT code, with the same PAW files. A threshold shift is the vacuum step of a blank, which is the same stack with a layer of HfO₂, less this stack's.", "check_against_measurements": "This method missed its check: for six elements, differences between mean shifts were 0.32 V off, where 0.25 was allowed and predicting no change gives 0.44. That supports a large change's direction, and not its size. The other quantities are unchecked. Measured with Sc alone, in other stacks: −0.05 V for a whole film of its oxide, with fixed charge taken out (Adachi et al., ECS Transactions 11(4), 157, 2007). No measured shift was compared for Zr.", "limits": "There is no silicon channel, gate metal or fixed charge, and the layer was put at the interface by hand. The potentials have no explicit long-range electrostatics. PET-MAD's energies favour large dipoles more than r²SCAN's do, so it probably exaggerates differences between layers. The slab's free faces can set its gap. The melt's height is fixed by an assumed volume for each oxide, which the added thickness mostly repeats.", "note": "This is one small glass. Its step scatters from glass to glass by 0.6 to 1.2 V, depending on the layer, so only the mean of many is a prediction. A state's shares are as the DFT code divides it among the atoms, and another division would give other shares.", "zero_of_the_shifts": "The blank only adds HfO₂ to HfO₂, which should shift nothing, yet its vacuum step lies 0.26 ± 0.05 V from that of the stack with no layer, for an unknown cause. So the zero of these shifts is unsure by about that much, and those from the blank were mostly more negative than the measured ones. This layer's mean shift is negative from the blank and positive from the stack with no layer, so the calculation doesn't show which way it moves a threshold.", "threshold_shift_of_all_cells_V": {"mean": -0.01, "standard_error": 0.059, "cells": 127, "mean_from_the_stack_with_no_layer": 0.251}, "r2SCAN": {"vacuum_step_hafnia_less_silica_eV": -1.574, "slab_gap_eV": 4.424, "highest_filled_state_shares": {"O": 0.93, "Si": 0.01, "Hf": 0.02, "Sc": 0.01, "Zr": 0.03}, "lowest_empty_state_shares": {"O": 0.39, "Si": 0.0, "Hf": 0.6, "Sc": 0.01, "Zr": 0.0}, "threshold_shift_V": -0.071, "largest_force_left_eV_per_angstrom": 0.203, "dopants": {"Sc": {"effective_coordination_number": 5.11, "oxygen_bond_angstrom": 2.076, "share_of_its_oxygens_on_Si": 0.21, "share_of_its_oxygens_on_Hf": 0.79}, "Zr": {"effective_coordination_number": 5.03, "oxygen_bond_angstrom": 2.057, "share_of_its_oxygens_on_Si": 0.55, "share_of_its_oxygens_on_Hf": 0.4}}, "Si_O_Si_bridges": 40, "oxygens_on_one_Si": 15, "O_O_bonds": 0}, "structure_from_the_learned_potentials": {"cell_angstrom": [10.5, 10.5, 28.0], "elements": "O Si Si O O Si Si O O Si O O Si O O O O O Si O O O O O O O O O Si O O Si O O O Si Si O O O Si O O O Si O O Si O O Si Si Si O Si O O O O Si O O Si Si Si O Si Si O O O O O O Hf O Hf Hf O O O O Hf Hf O Hf O O O O O O Hf Hf O O Hf Hf O O Hf O O Hf Hf O O O O Hf Hf O O Hf O O Hf O O O O O Hf O O Hf O Hf O Hf O O O O Hf O O O Hf O O O O Hf O O O Sc O O O O O O Zr Sc Zr Sc O Zr Sc Zr O O O O", "tags": "0111010000010110100011110101010100000000111101111010001110010101110110011122112221212211122212112211221222211112112111221212121112222212112211211111111111111111111111", "positions_angstrom": [[0.079, 10.281, 7.44], [8.936, 2.054, 10.855], [6.733, 5.701, 10.614], [9.732, 3.099, 11.899], [1.404, 2.57, 7.236], [6.902, 3.254, 8.901], [5.028, 10.358, 6.804], [2.867, 2.865, 5.126], [10.083, 4.404, 7.46], [9.795, 4.608, 5.848], [2.537, 8.238, 8.208], [8.274, 3.086, 9.743], [1.362, 2.436, 5.615], [9.323, 8.449, 11.307], [4.66, 0.347, 10.826], [9.0, 10.304, 5.281], [7.682, 6.857, 10.059], [5.268, 10.115, 8.383], [1.043, 3.939, 8.036], [8.203, 4.44, 5.497], [8.706, 9.113, 8.882], [2.704, 6.765, 11.705], [1.906, 1.014, 10.575], [0.847, 9.312, 9.815], [4.459, 1.349, 6.501], [1.662, 9.161, 12.261], [0.972, 0.906, 5.224], [4.254, 8.35, 10.118], [0.024, 10.211, 5.803], [1.106, 3.502, 9.603], [4.045, 9.175, 6.271], [4.838, 1.95, 10.633], [6.815, 3.069, 7.28], [0.403, 8.743, 5.281], [2.076, 5.134, 7.641], [9.358, 0.05, 8.492], [3.682, 5.298, 7.863], [0.218, 3.483, 5.088], [10.279, 6.094, 5.398], [7.656, 1.917, 5.161], [3.826, 6.859, 10.595], [9.338, 6.428, 12.852], [7.142, 4.858, 11.928], [3.575, 2.768, 10.018], [0.621, 7.326, 6.021], [3.828, 5.713, 9.446], [5.145, 2.646, 12.051], [5.245, 9.624, 9.935], [6.714, 9.213, 10.506], [2.228, 7.192, 5.811], [8.51, 7.53, 13.797], [4.264, 2.882, 5.972], [7.805, 0.562, 6.026], [8.265, 0.832, 7.571], [1.063, 10.269, 11.136], [5.958, 2.108, 9.495], [6.362, 4.748, 9.363], [6.435, 10.212, 6.022], [4.238, 3.925, 7.229], [5.519, 7.175, 13.045], [4.31, 6.599, 7.11], [0.798, 6.801, 9.99], [3.308, 7.849, 6.82], [2.074, 2.633, 10.593], [1.064, 7.951, 8.883], [9.658, 1.013, 9.763], [7.058, 3.302, 5.709], [8.131, 8.432, 10.241], [4.838, 3.182, 15.035], [5.545, 3.432, 5.093], [0.199, 7.421, 7.606], [7.983, 1.232, 11.898], [9.84, 7.136, 19.204], [4.878, 5.409, 17.213], [4.388, 3.677, 21.386], [0.506, 3.68, 22.861], [8.452, 0.141, 17.239], [5.982, 8.93, 18.73], [5.803, 5.432, 20.904], [3.274, 5.427, 21.098], [2.948, 0.176, 22.909], [2.379, 2.158, 17.56], [7.052, 1.926, 22.487], [0.751, 5.65, 18.757], [8.525, 5.427, 21.099], [7.052, 8.925, 22.487], [5.182, 5.875, 13.892], [9.848, 1.802, 17.334], [7.117, 7.195, 18.868], [8.197, 7.175, 22.911], [5.757, 3.68, 22.859], [5.801, 1.93, 20.901], [3.581, 6.924, 17.58], [1.803, 8.924, 22.488], [7.374, 3.379, 14.193], [2.806, 10.084, 15.414], [1.802, 5.426, 22.489], [4.389, 7.177, 21.388], [1.898, 7.407, 18.696], [7.03, 7.693, 13.092], [1.802, 1.926, 22.487], [0.507, 0.18, 22.86], [10.433, 4.504, 14.314], [9.64, 3.677, 21.387], [9.639, 7.178, 21.387], [0.506, 7.181, 22.863], [0.552, 1.931, 20.903], [2.253, 3.953, 15.182], [9.796, 8.99, 17.206], [8.479, 7.22, 17.24], [6.178, 5.328, 18.801], [3.275, 8.926, 21.099], [1.168, 7.078, 13.886], [0.529, 7.385, 11.88], [8.198, 0.176, 22.909], [4.902, 1.612, 16.994], [1.244, 5.71, 15.442], [7.762, 5.274, 17.416], [2.947, 7.174, 22.911], [3.274, 1.928, 21.098], [7.156, 0.186, 18.832], [8.524, 8.927, 21.099], [3.43, 0.221, 17.26], [2.948, 3.676, 22.912], [2.283, 5.162, 17.502], [9.638, 0.178, 21.386], [4.4, 8.856, 17.384], [5.951, 1.946, 18.826], [4.599, 0.241, 19.216], [4.388, 0.178, 21.386], [5.756, 0.181, 22.859], [0.553, 5.431, 20.904], [8.524, 1.928, 21.097], [5.756, 7.18, 22.862], [0.491, 8.924, 18.811], [0.553, 8.93, 20.903], [1.821, 10.376, 18.441], [7.346, 2.169, 17.229], [7.053, 5.426, 22.488], [5.803, 8.93, 20.904], [4.666, 7.108, 19.298], [10.365, 3.744, 19.082], [8.198, 3.676, 22.911], [0.746, 1.744, 18.69], [7.258, 8.906, 17.084], [7.799, 0.51, 15.285], [2.757, 7.184, 15.727], [6.463, 2.014, 15.517], [5.355, 6.496, 11.378], [8.328, 6.911, 15.265], [4.684, 3.597, 19.128], [7.282, 3.594, 19.275], [9.905, 0.155, 19.287], [9.253, 8.956, 13.887], [2.677, 8.561, 14.133], [8.805, 4.416, 13.066], [1.037, 2.92, 13.841], [3.666, 3.613, 16.809], [10.37, 5.956, 16.937], [9.025, 0.401, 13.482], [8.659, 3.57, 17.837], [5.611, 3.983, 13.412], [4.486, 8.355, 13.348], [10.462, 0.424, 12.081], [10.376, 1.504, 14.466], [2.008, 3.136, 12.129]]}, "structure_after_r2SCAN": {"cell_angstrom": [10.5, 10.5, 28.0], "elements": "O Si Si O O Si Si O O Si O O Si O O O O O Si O O O O O O O O O Si O O Si O O O Si Si O O O Si O O O Si O O Si O O Si Si Si O Si O O O O Si O O Si Si Si O Si Si O O O O O O Hf O Hf Hf O O O O Hf Hf O Hf O O O O O O Hf Hf O O Hf Hf O O Hf O O Hf Hf O O O O Hf Hf O O Hf O O Hf O O O O O Hf O O Hf O Hf O Hf O O O O Hf O O O Hf O O O O Hf O O O Sc O O O O O O Zr Sc Zr Sc O Zr Sc Zr O O O O", "tags": "0111010000010110100011110101010100000000111101111010001110010101110110011122112221212211122212112211221222211112112111221212121112222212112211211111111111111111111111", "positions_angstrom": [[0.079, 10.281, 7.44], [8.968, 1.98, 10.778], [6.896, 5.677, 10.573], [9.758, 2.93, 11.863], [1.404, 2.57, 7.236], [6.97, 3.247, 8.877], [5.028, 10.358, 6.804], [2.867, 2.865, 5.126], [10.083, 4.404, 7.46], [9.795, 4.608, 5.848], [2.537, 8.238, 8.208], [8.348, 3.043, 9.693], [1.362, 2.436, 5.615], [9.218, 8.727, 11.455], [4.698, 0.359, 10.817], [9.0, 10.304, 5.281], [7.852, 6.872, 10.09], [5.268, 10.115, 8.383], [1.043, 3.939, 8.036], [8.203, 4.44, 5.497], [8.712, 9.123, 8.909], [2.887, 6.716, 11.73], [1.996, 0.773, 10.208], [0.787, 9.056, 9.92], [4.459, 1.349, 6.501], [1.782, 9.015, 12.202], [0.972, 0.906, 5.224], [4.258, 8.333, 10.088], [0.024, 10.211, 5.803], [1.111, 3.425, 9.571], [4.045, 9.175, 6.271], [4.863, 1.946, 10.497], [6.815, 3.069, 7.28], [0.403, 8.743, 5.281], [2.076, 5.134, 7.641], [9.358, 0.05, 8.492], [3.682, 5.298, 7.863], [0.218, 3.483, 5.088], [10.279, 6.094, 5.398], [7.656, 1.917, 5.161], [3.974, 6.822, 10.577], [9.472, 6.267, 12.41], [7.245, 4.789, 11.86], [3.596, 2.637, 9.763], [0.621, 7.326, 6.021], [3.889, 5.676, 9.443], [5.154, 2.771, 11.829], [5.232, 9.62, 9.924], [6.674, 9.163, 10.502], [2.228, 7.192, 5.811], [8.737, 7.173, 13.59], [4.264, 2.882, 5.972], [7.805, 0.562, 6.026], [8.265, 0.832, 7.571], [1.251, 10.142, 11.075], [6.046, 2.073, 9.435], [6.495, 4.768, 9.302], [6.435, 10.212, 6.022], [4.238, 3.925, 7.229], [5.749, 7.074, 12.964], [4.31, 6.599, 7.11], [0.923, 6.593, 9.912], [3.308, 7.849, 6.82], [2.119, 2.409, 10.368], [1.107, 7.823, 8.87], [9.778, 0.987, 9.727], [7.058, 3.302, 5.709], [8.128, 8.483, 10.276], [4.906, 2.685, 14.699], [5.545, 3.432, 5.093], [0.199, 7.421, 7.606], [8.054, 0.993, 11.688], [10.108, 6.366, 18.772], [5.126, 4.67, 16.784], [4.716, 2.891, 20.932], [0.834, 2.894, 22.406], [8.582, -0.628, 16.516], [6.267, 8.169, 18.239], [6.131, 4.646, 20.449], [3.601, 4.641, 20.644], [3.276, -0.61, 22.454], [2.597, 1.407, 17.209], [7.379, 1.14, 22.032], [1.013, 4.893, 18.32], [8.853, 4.641, 20.644], [7.38, 8.14, 22.032], [5.415, 5.784, 13.829], [10.026, 0.923, 16.942], [7.416, 6.446, 18.411], [8.525, 6.389, 22.456], [6.084, 2.894, 22.404], [6.128, 1.144, 20.447], [3.843, 6.203, 17.156], [2.13, 8.139, 22.034], [7.42, 3.086, 13.994], [2.882, 9.469, 15.184], [2.13, 4.64, 22.034], [4.717, 6.391, 20.933], [2.16, 6.653, 18.262], [7.256, 7.596, 13.013], [2.13, 1.14, 22.032], [0.834, -0.606, 22.405], [10.533, 4.096, 14.024], [9.967, 2.891, 20.932], [9.966, 6.392, 20.932], [0.834, 6.395, 22.408], [0.879, 1.145, 20.448], [2.237, 3.198, 14.788], [9.99, 8.246, 16.786], [8.744, 6.449, 16.822], [6.448, 4.561, 18.331], [3.602, 8.14, 20.644], [1.254, 6.623, 13.614], [0.654, 7.264, 11.756], [8.526, -0.61, 22.455], [5.102, 0.949, 16.55], [1.488, 5.055, 15.049], [8.024, 4.508, 16.948], [3.275, 6.388, 22.457], [3.602, 1.143, 20.643], [7.442, -0.577, 18.209], [8.852, 8.142, 20.644], [3.675, -0.48, 16.935], [3.276, 2.89, 22.458], [2.534, 4.446, 17.056], [9.966, -0.608, 20.931], [4.659, 8.126, 16.951], [6.246, 1.199, 18.338], [4.924, -0.519, 18.771], [4.715, -0.608, 20.931], [6.084, -0.605, 22.405], [0.881, 4.645, 20.45], [8.852, 1.142, 20.642], [6.083, 6.394, 22.408], [0.726, 8.173, 18.362], [0.88, 8.144, 20.448], [2.085, 9.613, 18.081], [7.562, 1.435, 16.657], [7.381, 4.64, 22.034], [6.131, 8.144, 20.449], [4.979, 6.345, 18.842], [10.606, 2.971, 18.605], [8.526, 2.89, 22.456], [0.945, 0.945, 18.276], [7.47, 8.079, 16.513], [7.644, -0.208, 14.678], [3.019, 6.505, 15.316], [6.531, 1.443, 15.008], [5.519, 6.479, 11.292], [8.549, 6.086, 14.766], [4.976, 2.842, 18.7], [7.571, 2.798, 18.773], [10.21, -0.64, 18.912], [9.563, 8.498, 13.974], [2.86, 8.011, 13.879], [8.837, 4.306, 13.08], [0.814, 2.32, 13.424], [3.789, 2.872, 16.406], [10.624, 5.279, 16.53], [9.037, -0.17, 13.081], [8.919, 2.764, 17.314], [5.702, 3.854, 13.343], [4.721, 8.253, 13.189], [10.811, 0.471, 12.084], [9.956, 1.131, 14.278], [2.081, 2.732, 11.931]]}, "run_times": ["melt and quench of 2 cells with the learned potential PET-MAD, 64 runs (166 atoms): 2,042 to 5,586 s each on 4 vCPUs (AMD EPYC, Intel Xeon).", "r²SCAN relaxation, 128 runs (166 atoms): 121 to 901 s each on 16 vCPUs (AMD EPYC, Intel Xeon).", "HSE06 single point, 4 runs (166 atoms): 577 to 1,641 s each on 16 vCPUs (AMD EPYC, Intel Xeon)."]}